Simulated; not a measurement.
{"formula": "Rb3Ag2NpBr9", "space_group": "P-3m1", "property": "Mössbauer parameters", "of": {"nucleus": "237Np"}, "method": {"name": "r²SCAN", "program": "dft", "known_error": "In our tests its isomer shifts missed 6 measured ones by 6 mm/s on average, of a range of 92."}, "notes": ["The parameters are for atoms at rest. They are calculated with harder PAW data than usual. Velocities are for the γ ray of 59.54 keV. They are calculated without the U, on the structure and in the magnetic order that r²SCAN+U gave. The coupling is eQVzz, for the ground level's tabulated quadrupole moment Q of +3886 mb (Stone, IAEA, INDC(NDS)-0833, 2021).", "The isomer shift is against NpAl₂, from the density at the nucleus by a straight line that is fitted to the measured shifts of 6 sites. So few sites, of which only one is in a metal, make the known error itself unsure. The one of Np(VI) was missed by 16 mm/s when it was left out of the fit. We haven't compared this nucleus's calculated couplings with measured ones.", "Spin–orbit coupling is left out, which can move the gradients at and beside Np. In our tests it moved some heavy elements' by next to nothing, and Bi's in Bi₂Se₃ by over half.", "The gradients are those of the magnetic state, whose order, uneven filling of the orbitals or slight distortion can give a site a gradient or an asymmetry that the structure's symmetry forbids.", "The remaining notes are on the crystal's structure and ground state.", "The ground state's moments on neptunium are the spins alone, without the orbital moments that spin–orbit coupling brings. The real moments on neptunium, and their order, may be quite different, or they may vanish.", "r²SCAN+U can choose the wrong magnetic order, or give one to a crystal that really has none."], "caution": "The crystal's structure or ground state is in some doubt; see the notes after the results.", "structure": {"cell": {"a": 7.907, "c": 9.84}, "sites": [["Rb", "1a", 0, 0, 0], ["Rb", "2d", "1/3", "2/3", 0.2693], ["Ag", "2d", "1/3", "2/3", 0.849], ["Np", "1b", 0, 0, 0.5], ["Br", "3e", 0.5, 0, 0], ["Br", "6i", 0.1649, 0.8351, 0.6638]], "relaxed_in": "r²SCAN+U (U = 1 eV on Np)", "starting_structure": "a calculated one from the Alexandria database"}, "values": {"sites": {"Np": {"isomer_shift_mm_per_s": 2, "quadrupole_coupling_mm_per_s": null}}}, "ground_state": {"method": "r²SCAN+U", "program": "dft", "energy_above_hull_meV_per_atom": 38, "magnetic_order": "antiferromagnetic"}, "notes_on_the_results": {"notes": ["At Np the calculation gives a quadrupole coupling eQVzz of −2.02 mm/s, from Vzz = −1.03 along c and η = 0.18, with Vzz in 10²¹ V/m².", "No quadrupole coupling is given as a value, since the f shell may be partly filled, and this calculation can't be relied on for which of its orbitals are filled.", "No hyperfine field is given, since at Np it usually comes mostly from the 5f electrons' orbital moment, which needs spin–orbit coupling.", "The remaining notes are on the crystal's structure and ground state.", "The electrons with a U may settle in several states, and this is the lowest that a search found in this cell.", "The ground state's band edges weren't searched for again with spin–orbit coupling, so its gap with that may be too wide."]}, "run_times": {"this_property": ["r²SCAN single point, 2 runs (30 atoms, spin-polarised): 95 s (12 k-points) and 4.8 min (45 k-points) on 16 vCPUs (Intel Xeon).", "r²SCAN single point with electric field gradients (30 atoms, 45 k-points, spin-polarised, 800 eV cutoff): 18 min on 16 vCPUs (Intel Xeon).", "Together these used 6.6 vCPU-hours."]}}